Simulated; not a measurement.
{"formula": "Ba2Ti2O5", "space_group": "P4/mmm", "property": "band gap", "method": {"name": "HSE06, without phonons or spin–orbit coupling", "program": "dft", "known_error": "In our tests HSE06 left no gap in two magnets that are measured to have one of about 1 eV or more."}, "notes": ["Those differ slightly, which adds to the error of any difference between the runs, and can by itself fail a check.", "The calculation keeps the crystal's symmetry, so it could miss a gap that needs orbitals or charges to order, or atoms to pair.", "The remaining notes are on the crystal's structure and ground state.", "r²SCAN+U can choose the wrong magnetic order, or give one to a crystal that really has none.", "A U can give moments to a compound with one d electron that really has none, as it does the metal SrVO₃, and VO₂, whose ions really pair."], "caution": "The crystal's structure or ground state is in some doubt; see the notes after the results.", "values": {"band_gap_eV": 0.0, "sizes_of_the_largest_moments_within_atomic_spheres_μB": {"Ti": 0.34}}, "structure": {"cell": {"a": 3.981, "c": 8.2}, "sites": [["Ba", "1a", 0, 0, 0], ["Ba", "1b", 0, 0, 0.5], ["Ti", "2h", 0.5, 0.5, 0.2396], ["O", "1c", 0.5, 0.5, 0], ["O", "4i", 0, 0.5, 0.2575]], "relaxed_in": "r²SCAN+U (U = 1.4 eV on Ti)", "starting_structure": "a calculated one from the Open Quantum Materials Database"}, "ground_state": {"method": "r²SCAN+U", "program": "dft", "energy_above_hull_meV_per_atom": 60, "band_gap_eV": 0.0, "magnetic_order": "antiferromagnetic"}, "notes_on_the_results": {"notes": ["The valence and conduction bands overlap, by at least 0.69 eV.", "The remaining notes are on the crystal's structure and ground state.", "Another structure of this formula, one from the Materials Project in space group Imma, lies 12 meV per atom below the crystal.", "The lowest calculated mixture of competing phases rests on the fitted energy of Ti, with which that metal's compounds are usually off by 0.1 eV for each of its atoms, and seldom by over 0.3. Alloys and other metal-rich compounds of Ti are left out in r²SCAN+U, and one of them might lower the mixture.", "The crystal comes out as a metal with its U, which suits insulators: a U favours moments, and an order of charges or orbitals that would open a gap can be missed."]}, "run_times": {"this_property": ["HSE06 single point with band energies (18 atoms, 98 k-points, bands at 4 k-points, spin-polarised): 7.5 min on 16 vCPUs (AMD EPYC).", "HSE06 single point with band energies (18 atoms, 98 k-points, bands at 4 k-points, spin-polarised): 5.9 min on 32 vCPUs (AMD EPYC).", "PBEsol+U single point (18 atoms, 16 k-points, spin-polarised): 8 s on 4 vCPUs (AMD EPYC).", "PBEsol+U search for the lowest filling of the orbitals (18 atoms, 16 k-points, spin-polarised, light settings): 1.7 min on 4 vCPUs (AMD EPYC).", "PBEsol+U single point (18 atoms, 16 k-points, spin-polarised): 11 s on 4 vCPUs (AMD EPYC).", "Together these used 5.3 vCPU-hours."]}}